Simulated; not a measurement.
{"material": "In₀.₂₅Al₀.₇₅P/Ge on MgS₀.₉₃₇₅Te₀.₀₆₂₅(110)", "family": "junctions between semiconductors of different families", "design": {"substrate": "MgS0.9375Te0.0625", "face": "110", "first": "In0.25Al0.75P", "second": "Ge"}, "junction": "In₀.₂₅Al₀.₇₅P/Ge on MgS₀.₉₃₇₅Te₀.₀₆₂₅(110)", "substrate": "MgS0.9375Te0.0625", "face": "110", "method": "VASP. Each layer is strained to the substrate's lattice and relaxed in r²SCAN+rVV10. Its band edges are HSE06's, plus the shift that spin–orbit coupling gives the valence edge in r²SCAN. A superlattice of the two, relaxed in r²SCAN, lines them up. An alloy's conduction edge is the centre of its lowest unfolded valley. Its valence edge comes from the centre of its cell's three top levels, split again by the standard three-band formula, with its parents' calculated splitting under this strain and the cell's own strength of spin–orbit coupling.", "check_against_measurements": {"summary": "Against 14 measured junctions between families, the barrier for holes missed by 0.38 eV on average and by up to 0.75. Ten have germanium or its tin alloy as one side, six of them from one laboratory, and all ten steps came out too large in size. Only two join a III–V to a II–VI, and both came out about 0.2 eV too small. The other two, with silicon and copper chloride, came out 0.6 eV too small, and silicon-rich layers were left out of these rules after that was seen. Ten were measured on (001), where the offset depends on the interface's make-up, and all were calculated on (110). Barriers for electrons missed by 0.34 on average, their changes were no better than predicting none, and the gaps weren't scored.", "properties": {"barrier for holes": {"bar": "missed, with values 0.38 eV off on average against a bar of 0.34, though its error in a change is 0.17 where predicting no change has 0.49", "least_change_taken_as_resolved": "0.65 eV"}}, "failed": {"barrier for electrons": "an error in a change of 0.34 eV, against a bar of 0.17 and 0.33 for predicting no change"}}, "limits": "The atoms are at rest and the interfaces abrupt. Each layer is taken as coherent and uniform, whether or not it could be grown so. This method's gaps are mostly too small, by up to about 0.3 eV in cubic III–V compounds, 0.5 in cubic II–VI ones and 0.9 in ZnO, so it can close a narrow gap that is really open. Real interfaces between families mix and dope each other, which is left out. Against the centre of the top levels in cells of 256 atoms, in r²SCAN without spin–orbit coupling, an alloy's valence edge was mostly within 0.04 eV, but up to 0.12 too low in alloys of very unlike anions, whose highest, partly localised level lay up to 0.18 above it. The small cell also mixes the valleys, so the conduction edge can lie 0.3 eV above the cell's lowest level, and is then uncertain by about 0.1.", "definition": "A barrier is the step in energy that a carrier meets in passing from the first layer into the second, as the mean of the superlattice's two interfaces. For electrons it is the second layer's conduction edge less the first's, and for holes the first layer's valence edge less the second's.", "barriers_eV": {"HSE06": {"electrons": -0.075, "holes": -1.375}, "HSE06 with spin–orbit coupling": {"electrons": -0.075, "holes": -1.443}}, "alignment_as_calculated": "of type I, with both carriers in the second layer, though its smaller barrier is near enough to zero for the method's error to change the type", "first_layer": {"material": "In0.25Al0.75P", "cell": "one special quasirandom structure of 32 atoms", "unstrained_a_by_Vegards_law_A": 5.569, "mean_strain_in_plane_percent": 2.3, "strain_along_growth_axis_percent": -1.45, "mean_tensile_stress_in_plane_GPa": 4.1, "mean_bond_lengths_A": {"Al–P": 2.403, "In–P": 2.546}, "band_gap_eV": {"HSE06": 2.095, "HSE06 with spin–orbit coupling": 2.091}, "HSE06_valleys_above_conduction_edge_eV": {"X": [0.04, 0.02, 0.0], "Δ": [0.16, 0.16, 0.13], "L": [0.61, 0.62, 0.89, 0.9], "Γ": [0.72]}, "splitting_of_top_two_valence_bands_from_its_parents_under_this_strain_eV": 0.235, "small_cells_own_highest_level_above_the_valence_edge_eV": 0.005, "structure_before_relaxing": {"cell_A": [[8.057, 0.0, 0.0], [0.0, 11.394, 0.0], [0.0, 0.0, 7.769]], "symbols": ["In", "P", "In", "P", "Al", "P", "Al", "P", "Al", "P", "In", "P", "Al", "P", "Al", "P", "Al", "P", "In", "P", "Al", "P", "Al", "P", "Al", "P", "Al", "P", "Al", "P", "Al", "P"], "positions_A": [[0.0, 0.0, 0.971], [0.0, 1.424, 2.913], [2.014, 2.848, 2.913], [2.014, 4.273, 0.971], [0.0, 0.0, 4.856], [0.0, 1.424, 6.798], [2.014, 2.848, 6.798], [2.014, 4.273, 4.856], [0.0, 5.697, 0.971], [0.0, 7.121, 2.913], [2.014, 8.546, 2.913], [2.014, 9.97, 0.971], [0.0, 5.697, 4.856], [0.0, 7.121, 6.798], [2.014, 8.546, 6.798], [2.014, 9.97, 4.856], [4.028, 0.0, 0.971], [4.028, 1.424, 2.913], [6.043, 2.848, 2.913], [6.043, 4.273, 0.971], [4.028, 0.0, 4.856], [4.028, 1.424, 6.798], [6.043, 2.848, 6.798], [6.043, 4.273, 4.856], [4.028, 5.697, 0.971], [4.028, 7.121, 2.913], [6.043, 8.546, 2.913], [6.043, 9.97, 0.971], [4.028, 5.697, 4.856], [4.028, 7.121, 6.798], [6.043, 8.546, 6.798], [6.043, 9.97, 4.856]]}, "structure_after_relaxing": {"cell_A": [[8.057, 0.0, 0.0], [0.0, 11.394, 0.0], [0.0, 0.0, 7.762]], "symbols": ["In", "P", "In", "P", "Al", "P", "Al", "P", "Al", "P", "In", "P", "Al", "P", "Al", "P", "Al", "P", "In", "P", "Al", "P", "Al", "P", "Al", "P", "Al", "P", "Al", "P", "Al", "P"], "positions_A": [[-0.018, -0.055, 0.915], [-0.001, 1.345, 3.003], [2.034, 2.85, 2.922], [2.016, 4.377, 0.878], [-0.014, -0.027, 4.907], [-0.007, 1.551, 6.698], [2.028, 2.88, 6.777], [2.023, 4.397, 4.942], [-0.016, 5.712, 0.926], [-0.1, 7.051, 2.911], [2.029, 8.495, 2.934], [2.117, 9.956, 0.867], [-0.016, 5.715, 4.895], [0.002, 7.18, 6.791], [2.03, 8.518, 6.773], [2.01, 10.047, 4.961], [4.045, -0.042, 0.92], [4.03, 1.258, 2.907], [6.023, 2.85, 2.923], [6.042, 4.353, 0.865], [4.041, -0.037, 4.899], [4.041, 1.464, 6.79], [6.032, 2.867, 6.778], [6.033, 4.373, 4.957], [4.044, 5.708, 0.922], [4.129, 7.026, 2.919], [6.026, 8.502, 2.931], [5.94, 9.869, 0.961], [4.043, 5.705, 4.893], [4.026, 7.156, 6.775], [6.026, 8.51, 6.776], [6.043, 9.959, 4.868]]}}, "second_layer": {"material": "Ge", "cell": "four atoms", "unstrained_a_by_Vegards_law_A": 5.65, "mean_strain_in_plane_percent": 0.83, "strain_along_growth_axis_percent": -0.29, "mean_tensile_stress_in_plane_GPa": 1.4, "mean_bond_lengths_A": {"Ge–Ge": 2.458}, "band_gap_eV": {"HSE06": 0.645, "HSE06 with spin–orbit coupling": 0.573}, "HSE06_valleys_above_conduction_edge_eV": {"L": [0.0, 0.0, 0.12, 0.12], "Γ": [0.05], "Δ": [0.35, 0.35, 0.39], "X": [0.55, 0.55, 0.51]}, "r2SCAN_splitting_of_top_two_valence_bands_eV": 0.063, "structure_before_relaxing": {"cell_A": [[4.028, 0.0, 0.0], [0.0, 5.697, 0.0], [0.0, 0.0, 3.975]], "symbols": ["Ge", "Ge", "Ge", "Ge"], "positions_A": [[0.0, 0.0, 0.994], [0.0, 1.424, 2.982], [2.014, 2.848, 2.982], [2.014, 4.273, 0.994]]}, "structure_after_relaxing": {"cell_A": [[4.028, 0.0, 0.0], [0.0, 5.697, 0.0], [0.0, 0.0, 3.984]], "symbols": ["Ge", "Ge", "Ge", "Ge"], "positions_A": [[-0.0, -0.003, 0.996], [0.0, 1.427, 2.988], [2.014, 2.845, 2.988], [2.014, 4.276, 0.996]]}}, "superlattice_before_relaxing": {"cell_A": [[8.057, 0.0, 0.0], [0.0, 11.394, 0.0], [0.0, 0.0, 31.457]], "symbols": ["In", "P", "In", "P", "Al", "P", "Al", "P", "Al", "P", "In", "P", "Al", "P", "Al", "P", "Al", "P", "In", "P", "Al", "P", "Al", "P", "Al", "P", "Al", "P", "Al", "P", "Al", "P", "In", "P", "In", "P", "Al", "P", "Al", "P", "Al", "P", "In", "P", "Al", "P", "Al", "P", "Al", "P", "In", "P", "Al", "P", "Al", "P", "Al", "P", "Al", "P", "Al", "P", "Al", "P", "Ge", "Ge", "Ge", "Ge", "Ge", "Ge", "Ge", "Ge", "Ge", "Ge", "Ge", "Ge", "Ge", "Ge", "Ge", "Ge", "Ge", "Ge", "Ge", "Ge", "Ge", "Ge", "Ge", "Ge", "Ge", "Ge", "Ge", "Ge", "Ge", "Ge", "Ge", "Ge", "Ge", "Ge", "Ge", "Ge", "Ge", "Ge", "Ge", "Ge", "Ge", "Ge", "Ge", "Ge", "Ge", "Ge", "Ge", "Ge", "Ge", "Ge", "Ge", "Ge", "Ge", "Ge", "Ge", "Ge", "Ge", "Ge", "Ge", "Ge", "Ge", "Ge", "Ge", "Ge"], "positions_A": [[8.039, 11.339, 0.915], [8.056, 1.345, 3.003], [2.034, 2.85, 2.922], [2.016, 4.377, 0.878], [8.042, 11.367, 4.907], [8.05, 1.551, 6.698], [2.028, 2.88, 6.777], [2.023, 4.397, 4.942], [8.041, 5.712, 0.926], [7.956, 7.051, 2.911], [2.029, 8.495, 2.934], [2.117, 9.956, 0.867], [8.04, 5.715, 4.895], [0.002, 7.18, 6.791], [2.03, 8.518, 6.773], [2.01, 10.047, 4.961], [4.045, 11.352, 0.92], [4.03, 1.258, 2.907], [6.023, 2.85, 2.923], [6.042, 4.353, 0.865], [4.041, 11.357, 4.899], [4.041, 1.464, 6.79], [6.032, 2.867, 6.778], [6.033, 4.373, 4.957], [4.044, 5.708, 0.922], [4.129, 7.026, 2.919], [6.026, 8.502, 2.931], [5.94, 9.869, 0.961], [4.043, 5.705, 4.893], [4.026, 7.156, 6.775], [6.026, 8.51, 6.776], [6.043, 9.959, 4.868], [8.039, 11.339, 8.677], [8.056, 1.345, 10.765], [2.034, 2.85, 10.684], [2.016, 4.377, 8.64], [8.042, 11.367, 12.669], [8.05, 1.551, 14.46], [2.028, 2.88, 14.538], [2.023, 4.397, 12.703], [8.041, 5.712, 8.687], [7.956, 7.051, 10.673], [2.029, 8.495, 10.696], [2.117, 9.956, 8.628], [8.04, 5.715, 12.656], [0.002, 7.18, 14.552], [2.03, 8.518, 14.534], [2.01, 10.047, 12.722], [4.045, 11.352, 8.681], [4.03, 1.258, 10.669], [6.023, 2.85, 10.685], [6.042, 4.353, 8.627], [4.041, 11.357, 12.661], [4.041, 1.464, 14.552], [6.032, 2.867, 14.539], [6.033, 4.373, 12.718], [4.044, 5.708, 8.684], [4.129, 7.026, 10.681], [6.026, 8.502, 10.692], [5.94, 9.869, 8.723], [4.043, 5.705, 12.654], [4.026, 7.156, 14.537], [6.026, 8.51, 14.538], [6.043, 9.959, 12.629], [0.0, 11.391, 16.519], [0.0, 1.427, 18.511], [2.014, 2.845, 18.511], [2.014, 4.276, 16.519], [0.0, 11.391, 20.502], [0.0, 1.427, 22.494], [2.014, 2.845, 22.494], [2.014, 4.276, 20.502], [0.0, 11.391, 24.486], [0.0, 1.427, 26.478], [2.014, 2.845, 26.478], [2.014, 4.276, 24.486], [0.0, 11.391, 28.469], [0.0, 1.427, 30.461], [2.014, 2.845, 30.461], [2.014, 4.276, 28.469], [0.0, 5.694, 16.519], [0.0, 7.124, 18.511], [2.014, 8.542, 18.511], [2.014, 9.973, 16.519], [0.0, 5.694, 20.502], [0.0, 7.124, 22.494], [2.014, 8.542, 22.494], [2.014, 9.973, 20.502], [0.0, 5.694, 24.486], [0.0, 7.124, 26.478], [2.014, 8.542, 26.478], [2.014, 9.973, 24.486], [0.0, 5.694, 28.469], [0.0, 7.124, 30.461], [2.014, 8.542, 30.461], [2.014, 9.973, 28.469], [4.028, 11.391, 16.519], [4.028, 1.427, 18.511], [6.043, 2.845, 18.511], [6.043, 4.276, 16.519], [4.028, 11.391, 20.502], [4.028, 1.427, 22.494], [6.043, 2.845, 22.494], [6.043, 4.276, 20.502], [4.028, 11.391, 24.486], [4.028, 1.427, 26.478], [6.043, 2.845, 26.478], [6.043, 4.276, 24.486], [4.028, 11.391, 28.469], [4.028, 1.427, 30.461], [6.043, 2.845, 30.461], [6.043, 4.276, 28.469], [4.028, 5.694, 16.519], [4.028, 7.124, 18.511], [6.043, 8.542, 18.511], [6.043, 9.973, 16.519], [4.028, 5.694, 20.502], [4.028, 7.124, 22.494], [6.043, 8.542, 22.494], [6.043, 9.973, 20.502], [4.028, 5.694, 24.486], [4.028, 7.124, 26.478], [6.043, 8.542, 26.478], [6.043, 9.973, 24.486], [4.028, 5.694, 28.469], [4.028, 7.124, 30.461], [6.043, 8.542, 30.461], [6.043, 9.973, 28.469]]}, "superlattice_after_relaxing": {"cell_A": [[8.057, 0.0, 0.0], [0.0, 11.394, 0.0], [0.0, 0.0, 31.457]], "symbols": ["In", "P", "In", "P", "Al", "P", "Al", "P", "Al", "P", "In", "P", "Al", "P", "Al", "P", "Al", "P", "In", "P", "Al", "P", "Al", "P", "Al", "P", "Al", "P", "Al", "P", "Al", "P", "In", "P", "In", "P", "Al", "P", "Al", "P", "Al", "P", "In", "P", "Al", "P", "Al", "P", "Al", "P", "In", "P", "Al", "P", "Al", "P", "Al", "P", "Al", "P", "Al", "P", "Al", "P", "Ge", "Ge", "Ge", "Ge", "Ge", "Ge", "Ge", "Ge", "Ge", "Ge", "Ge", "Ge", "Ge", "Ge", "Ge", "Ge", "Ge", "Ge", "Ge", "Ge", "Ge", "Ge", "Ge", "Ge", "Ge", "Ge", "Ge", "Ge", "Ge", "Ge", "Ge", "Ge", "Ge", "Ge", "Ge", "Ge", "Ge", "Ge", "Ge", "Ge", "Ge", "Ge", "Ge", "Ge", "Ge", "Ge", "Ge", "Ge", "Ge", "Ge", "Ge", "Ge", "Ge", "Ge", "Ge", "Ge", "Ge", "Ge", "Ge", "Ge", "Ge", "Ge", "Ge", "Ge"], "positions_A": [[8.029, 11.284, 0.921], [8.057, 1.229, 3.054], [2.031, 2.724, 2.939], [2.016, 4.304, 0.921], [8.043, 11.251, 4.948], [8.05, 1.433, 6.742], [2.026, 2.764, 6.793], [2.022, 4.28, 4.959], [8.041, 5.628, 0.985], [7.956, 6.938, 2.975], [2.025, 8.378, 2.934], [2.103, 9.88, 0.882], [8.04, 5.596, 4.94], [0.001, 7.068, 6.822], [2.029, 8.404, 6.787], [2.01, 9.929, 4.97], [4.052, 11.247, 0.984], [4.028, 1.144, 2.968], [6.026, 2.724, 2.932], [6.043, 4.277, 0.892], [4.039, 11.24, 4.944], [4.039, 1.352, 6.822], [6.032, 2.749, 6.793], [6.032, 4.254, 4.969], [4.045, 5.626, 0.978], [4.128, 6.917, 2.98], [6.027, 8.375, 2.961], [5.952, 9.782, 1.017], [4.042, 5.587, 4.938], [4.026, 7.045, 6.811], [6.027, 8.396, 6.788], [6.043, 9.848, 4.886], [8.038, 11.23, 8.727], [8.056, 1.244, 10.821], [2.036, 2.744, 10.689], [2.015, 4.266, 8.647], [8.041, 11.224, 12.699], [8.051, 1.371, 14.534], [2.013, 2.747, 14.528], [2.017, 4.286, 12.712], [8.041, 5.596, 8.706], [7.955, 6.935, 10.687], [2.031, 8.371, 10.697], [2.116, 9.845, 8.64], [8.038, 5.593, 12.664], [-0.001, 7.094, 14.53], [2.013, 8.452, 14.564], [2.013, 9.926, 12.713], [4.044, 11.239, 8.702], [4.029, 1.152, 10.682], [6.021, 2.744, 10.695], [6.042, 4.241, 8.636], [4.042, 11.223, 12.652], [4.033, 1.374, 14.498], [6.043, 2.74, 14.558], [6.038, 4.254, 12.739], [4.043, 5.591, 8.709], [4.13, 6.902, 10.709], [6.023, 8.377, 10.677], [5.939, 9.758, 8.727], [4.044, 5.588, 12.691], [4.028, 7.101, 14.542], [6.043, 8.453, 14.52], [6.042, 9.841, 12.584], [0.001, 11.458, 16.523], [-0.001, 1.562, 18.477], [2.015, 2.983, 18.507], [2.015, 4.309, 16.455], [-0.0, 11.509, 20.463], [-0.001, 1.551, 22.454], [2.015, 2.967, 22.488], [2.015, 4.398, 20.5], [-0.0, 11.509, 24.439], [-0.0, 1.541, 26.426], [2.013, 2.959, 26.469], [2.015, 4.4, 24.481], [0.003, 11.533, 28.429], [-0.006, 1.573, 30.406], [2.043, 2.943, 30.428], [2.022, 4.408, 28.451], [0.001, 5.748, 16.502], [0.001, 7.252, 18.463], [2.015, 8.678, 18.508], [2.013, 10.024, 16.471], [-0.0, 5.816, 20.464], [0.001, 7.245, 22.464], [2.015, 8.661, 22.488], [2.014, 10.092, 20.502], [0.0, 5.818, 24.463], [0.002, 7.251, 26.459], [2.012, 8.676, 26.469], [2.014, 10.097, 24.473], [0.003, 5.829, 28.458], [0.004, 7.177, 30.506], [2.034, 8.576, 30.387], [2.019, 10.11, 28.464], [4.027, 11.459, 16.499], [4.029, 1.56, 18.467], [6.042, 2.985, 18.513], [6.041, 4.316, 16.466], [4.029, 11.509, 20.462], [4.03, 1.548, 22.462], [6.043, 2.968, 22.488], [6.042, 4.399, 20.503], [4.03, 11.511, 24.46], [4.03, 1.547, 26.455], [6.046, 2.961, 26.463], [6.043, 4.4, 24.477], [4.028, 11.539, 28.468], [4.04, 1.474, 30.534], [6.018, 2.946, 30.393], [6.037, 4.42, 28.435], [4.027, 5.75, 16.508], [4.028, 7.252, 18.467], [6.042, 8.677, 18.487], [6.043, 10.027, 16.441], [4.029, 5.814, 20.464], [4.029, 7.245, 22.46], [6.042, 8.661, 22.487], [6.043, 10.089, 20.491], [4.03, 5.82, 24.457], [4.028, 7.263, 26.442], [6.046, 8.675, 26.492], [6.044, 10.093, 24.483], [4.027, 5.829, 28.419], [4.028, 7.143, 30.473], [6.026, 8.572, 30.436], [6.04, 10.112, 28.5]]}, "run_times": ["r²SCAN+rVV10 relaxation of a strained layer in VASP, 2 runs (4 to 32 atoms): 104 to 993 s each on 16 vCPUs (AMD EPYC).", "r²SCAN and HSE06 levels of a strained layer in VASP, 2 runs (4 to 32 atoms): 193 to 763 s each on 16 vCPUs (AMD EPYC, Intel Xeon).", "r²SCAN levels of a strained layer, without and with spin–orbit coupling, in VASP, 2 runs (4 to 32 atoms): 43 to 371 s each on 16 vCPUs (AMD EPYC).", "r²SCAN relaxation of the superlattice in VASP (128 atoms): 1,720 s on 60 vCPUs (AMD EPYC)."]}